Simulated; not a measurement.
{"property": "XPS core-level shifts at a defect", "host": "α-Al₂O₃", "formula": "Al2O3", "space_group": "R-3c", "defect": "Y on a site of Al next to a vacancy of Al", "symbol": "Y_Al–v_Al(-3)", "charge": -3, "series": ["Core-level shifts of Y in α-Al₂O₃", "Core-level shifts of the host's atoms around a guest on a site of Al next to a vacancy of Al in α-Al₂O₃"], "method": "Every value is calculated by DFT, and not measured, in the plane-wave PAW program VASP 6.6.1. The cell has 190 sites, on a lattice from r²SCAN in our DFT code, with one mean-value k-point, a cutoff of 410 eV and the PAW files Al_GW, O and Y_sv. The start is the lowest state of this charge in an earlier search of many sites, shapes and spins, in r²SCAN and HSE06. Its relaxation is in the meta-GGA r²SCAN, as a closed shell. That state's bonds, charges and core levels are used to choose at most three atoms, within 5.5 Å of the defect. On that structure, r²SCAN, the screened hybrid HSE06 and the GGA PBEsol give each one's binding energy as the difference of two total energies (ΔSCF), without and with a whole core hole. Its electron leaves the cell, the valence electrons relax, and the atoms and the other core electrons are held. The hole has no spin, and there is no spin–orbit coupling. Such an energy holds a constant of the PAW file, so only its shift is given, from a reference in the same supercell. Our own code aligns each cell with the perfect one by its far atoms' core levels, and takes out the potential of a charged defect's images, as Kumagai and Oba's point charges (Phys. Rev. B 89, 195205) in the crystal's calculated static permittivity. Bader charges are from critic2, with the smooth valence density summed in the whole density's basins, so they can differ from all-electron ones. The warm-ups start from neutral atoms' density, which in a charged cell draws a harmless warning from VASP's mixer (BRMIX).", "definitions": "A positive shift is to a higher binding energy. It's that between two peaks of one sample, with one Fermi level, in the limit of few defects. A defect that moves the Fermi level also moves all the peaks together, which isn't counted. A charged defect's own potential is counted, with no screening by free carriers or by a nearby defect of the other sign. The initial-state part is from the Kohn–Sham core level in the ground state, and the screening part is the rest, which is negative where the electrons screen the hole better than at the reference. The final state is the one that an SCF with a closed shell reached, and there are no satellites, widths or intensities. Few atoms lie beside a dilute defect, so a shift doesn't show that its peak could be seen. A small v is a vacancy.", "lab_check": "This method missed its lab check, whose mark was a mean miss of 25%. On 36 shifts of a host's atom with one or two known bonds changed, r²SCAN's mean miss was 0.63 eV, or 56% of the measured shifts' mean size (59% in HSE06 and 52% in PBEsol). Of the 34 that were measured at 0.3 eV or more, it gave 33 the right sign and 1 almost no shift, but it gave the smaller shift of Si–H in silicon the wrong sign. All are lines of O, C, Si, Ge or As, so no metal's line was checked, and none was measured at a lone defect in a bulk crystal. They are of the same bond at a surface, at an interface or in a film, where its strain, screening and charge differ. Our shift was too large in 13 of the 14 where our defect was charged (mostly O–H), and too small in 15 of the 22 where it was neutral. On 6 shifts between two forms of a guest, mostly in heavily doped or implanted samples, r²SCAN's mean miss was 2.55 eV (89%), with every sign right. Most of that miss is from two shifts in SiO₂ between forms of opposite charge, which it made about 2.5 times too large.", "known_error": "In our tests in r²SCAN, a cell about twice as large moved 35 shifts at 16 charged defects by a mean 0.02 eV (1.5% of their mean size) and at most 0.08, and 12 shifts at 6 neutral ones by a mean 0.04 eV (6%) and at most 0.15, at a deep defect in silicon. A cutoff of 600 eV with harder PAW files for the light elements moved 20 shifts by a mean 0.01 eV (0.7%). Like atoms' core levels in the perfect cells differ by up to 0.04 eV, and mostly by under 0.01, so a shift of under 0.1 eV means little. Searching 61 defects again, with three times the random moves, found a lower state at 7 of their 183 stable charges (4%).", "notes": ["In our tests on a few gas molecules, the frozen core of this PAW file for Al put two Al 2p shifts a mean 0.15 eV (12%) off all-electron ΔSCF's in PySCF."], "lines": [{"line": "Y 3d", "atom": "Y2", "which": "the defect's own Y", "neighbours_in_r²SCAN": "7 O at 1.98 to 2.84 Å", "Bader_charge_in_r²SCAN_e": 2.18, "against": "the line of Y_Al(0) in the same crystal", "shift_eV": {"r²SCAN": -1.25, "HSE06": -1.25, "PBEsol": -1.22}, "agreement_between_methods": "The three methods agree on the sign. They span 0.03 eV, or 2% of their mean size.", "parts_in_r²SCAN_eV": {"initial_state": -1.3, "screening": 0.05}, "alignment_and_images_included_in_r²SCAN_eV": -1.05, "reference_sites_in_r²SCAN": [{"neighbours": "6 O at 2.06 to 2.29 Å", "Bader_charge_e": 2.17}]}, {"line": "O 1s", "atom": "O9", "which": "the O whose bonds the defect changes most, or one of several such, which is on or near a site of its own, 2.0 Å from the nearest part of the defect", "neighbours_in_r²SCAN": "2 Al at 1.71 to 1.79 Å and 1 Y at 1.98 Å", "Bader_charge_in_r²SCAN_e": -1.54, "against": "the line of O in the perfect crystal", "shift_eV": {"r²SCAN": -2.52, "HSE06": -2.51, "PBEsol": -2.44}, "agreement_between_methods": "The three methods agree on the sign. They span 0.08 eV, or 3% of their mean size.", "parts_in_r²SCAN_eV": {"initial_state": -2.56, "screening": 0.04}, "alignment_and_images_included_in_r²SCAN_eV": -1.01, "reference_sites_in_r²SCAN": [{"neighbours": "4 Al at 1.86 to 1.97 Å", "Bader_charge_e": -1.67}]}, {"line": "Al 2p", "atom": "Al18", "which": "of the Al at and around the defect, the one with the largest initial-state shift, which is on or near a site of its own, 2.5 Å from the nearest part of the defect", "neighbours_in_r²SCAN": "6 O at 1.79 to 2.00 Å", "Bader_charge_in_r²SCAN_e": 2.51, "against": "the line of Al in the perfect crystal", "shift_eV": {"r²SCAN": -1.63, "HSE06": -1.63, "PBEsol": -1.58}, "agreement_between_methods": "The three methods agree on the sign. They span 0.05 eV, or 3% of their mean size.", "parts_in_r²SCAN_eV": {"initial_state": -1.63, "screening": 0.0}, "alignment_and_images_included_in_r²SCAN_eV": -0.97, "reference_sites_in_r²SCAN": [{"neighbours": "6 O at 1.86 to 1.97 Å", "Bader_charge_e": 2.51}]}], "structure_in_r²SCAN": {"shape": "One Al lies between the sites, with 6 O at 1.85 to 1.96 Å. One Y lies 0.36 Å from a 6-fold site of Al, with 7 O at 1.98 to 2.84 Å. A 6-fold site of Al is empty, 1.82 Å from the Al and 5.10 Å from the Y. A 6-fold site of Al is empty, 2.03 Å from the Al and 2.51 Å from the Y. The two empty sites are 3.85 Å apart. Those two atoms are 3.61 Å apart.", "largest_force_eV_per_Å": 0.02, "nearest_and_most_shifted_atoms": {"columns": "atom, x, y and z (Å from the defect's middle), Bader charge (e), and initial-state shift (eV; Al 2p, O 1s and Y 3d) from its own site in the perfect crystal, or for one of the defect's own atoms from its reference", "rows": ["Al1 0.003 -0.616 0.721 +2.51 -1.11", "Y2 -0.022 1.821 -1.948 +2.18 -1.30", "O3 -0.749 0.812 -0.182 -1.62 -1.36", "O4 0.744 -2.097 1.603 -1.67 -1.08", "O5 0.949 0.771 1.630 -1.67 -1.23", "O6 -1.679 -0.524 1.657 -1.67 -1.28", "O7 -0.914 -1.964 -0.329 -1.67 -1.14", "O8 1.656 -0.713 -0.334 -1.67 -1.19", "O9 1.043 0.389 -2.800 -1.54 -2.56", "O10 -1.477 -0.501 -2.714 -1.65 -1.74", "O11 -1.929 2.296 -2.689 -1.62 -1.19", "O12 1.557 -0.608 3.972 -1.65 -2.14", "O13 -0.772 -1.936 3.977 -1.64 -2.13", "O14 -0.752 0.740 3.988 -1.64 -2.15", "O15 0.758 -2.028 -2.763 -1.64 -2.31", "O16 1.028 3.631 -2.673 -1.63 -1.16", "Al17 0.014 -0.607 4.983 +2.51 -1.61", "Al18 0.060 -0.692 -3.838 +2.51 -1.63"]}, "references": {"Y_Al(0)": "One Y lies 0.32 Å from a 6-fold site of Al, with 6 O at 2.06 to 2.29 Å."}, "primitive_cell_Å": ["-4.7596 0.0000 0.0000", "2.3798 -4.1219 0.0000", "-2.3798 1.3740 4.3321"], "supercell_matrix": [[-2, -3, -1], [0, 2, -1], [3, 0, -1]], "nearest_image_Å": 12.7}, "run_times": ["r²SCAN relaxation in VASP, with core levels and a triplet's single point, 2 runs (189 to 190 atoms): 634 to 1,367 s each on 16 vCPUs (AMD EPYC, Intel Xeon).", "r²SCAN relaxation of the perfect cell in VASP, with core levels and Bader charges (190 atoms): 284 s on 16 vCPUs (AMD EPYC).", "r²SCAN single point in VASP, and its Bader charges in critic2, 3 runs (189 to 190 atoms): 213 to 567 s each on 16 vCPUs (AMD EPYC, Intel Xeon).", "r²SCAN single points without a core hole and with each, in VASP, from a semilocal warm-up, 4 runs (189 to 190 atoms): 305 to 1,026 s each on 16 vCPUs (AMD EPYC).", "HSE06 single point without a core hole, in VASP, from a semilocal warm-up, 3 runs (189 to 190 atoms): 874 to 1,010 s each on 16 vCPUs (AMD EPYC, Intel Xeon).", "HSE06 single point with a core hole, in VASP, from a semilocal warm-up, 6 runs (189 to 190 atoms): 1,090 to 1,561 s each on 16 vCPUs (AMD EPYC, Intel Xeon).", "PBEsol single points without a core hole and with each, in VASP, from a semilocal warm-up, 4 runs (189 to 190 atoms): 177 to 526 s each on 16 vCPUs (AMD EPYC, Intel Xeon).", "PBEsol single point without a core hole, in VASP, from a semilocal warm-up (190 atoms): 63 s on 16 vCPUs (Intel Xeon)."]}